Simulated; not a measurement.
{"series": "On β-ZrF₄(-111), MCl₄ hands one Cl to one Zr atom, and leaves with one of the surface's halogen atoms", "what_changes": "the central atom M", "about": "These values are gathered from the members' own records, and the series may have further members that aren't given here. A pair of members is compared in the methods that have both. The methods disagree on it if two put it in opposite orders, each by more than any stated margin, and it's otherwise too close to tell if one is within that margin. Signs are counted likewise. A percentage is null where the mean size is within the margin. Agreement between methods doesn't show that they're right.", "quantities": [{"quantity": "the barrier from the lowest earlier minimum on the surface to the saddle, in eV", "methods_and_checks": ["A model of a step in thermal atomic layer etching. Materials and reagents are varied systematically, so this pair needn't be a known or workable etch. A star marks what is bound to the surface. Each gas is the one written molecule, though some would condense or form dimers, as those of Al and Ga do strongly. Plane-wave PAW DFT on slabs in the DFT code, with no zero-point terms. A learned potential proposed the structures, r²SCAN+rVV10 converged them, and any other method is a single point on those. This sort missed our check against the temperatures at which chlorosilanes begin to exchange Cl for F on fluoride powders, which tests only an order. Over 14 cases, the path's highest point over the free reagent in r²SCAN+rVV10 put 16 of 22 like pairs (73%) in the measured order, where the mark was 75% and chance gives 50%. No other reagent or sort of surface was tested. Si(CH₃)₄, which doesn't react, lay above SiCl₄ on 5 of the 5 fluorides that have both values, where the mark was 5 of 6. No single step's measured barrier was found. RPBE has no dispersion term, so can put a state that dispersion binds, as it does a large adsorbed molecule, far too high. The methods' agreement is therefore also counted without it. A search with twice the effort and another seed led DFT to a highest saddle or a product over 0.1 eV lower in 8 of 28 repeated cases (by up to 1.19 eV), and to another sort of outcome in 3. On bare oxides alone, it found a lower one in 4 of 7. "], "members": [{"member": "C", "note": "F* + CCl₄ → Cl* + CFCl₃. C goes to a terminal F of the same Zr atom. On its way CCl₃ is held as a cation, with a Bader charge of +0.8. Its path's highest saddle is another motion's."}, {"member": "Si", "note": "F* + SiCl₄ → Cl* + SiFCl₃. Si goes to a terminal F of the same Zr atom.", "r²SCAN+rVV10": 0.97, "HSE06-D3(BJ)": 1.03, "rev-vdW-DF2": 0.98, "RPBE": 0.93, "ωB97M-V": 1.03}, {"member": "Sn", "note": "F* + SnCl₄ → Cl* + SnFCl₃. Sn goes to a terminal F of the same Zr atom. In r²SCAN+rVV10 this path's own products lie 0.6 eV above the saddle. DFT also followed a path whose top lies 0.11 eV lower. In r²SCAN+rVV10 another proposed path, which the kept run didn't follow, has a saddle 0.2 eV lower. Its own record lists a doubt. Its saddle is very loose, or another motion's.", "r²SCAN+rVV10": 0.59, "HSE06-D3(BJ)": 0.75, "rev-vdW-DF2": 0.73, "RPBE": 0.82, "ωB97M-V": 0.65}, {"member": "Ti", "note": "No reliable value was found."}], "agreement": {"margin": 0.03, "all methods but RPBE": {"on_each_member's_sign": {"agree": 2, "disagree": 0}, "on_each_pair's_order": {"agree": 1, "disagree": 0}}, "all methods": {"on_each_member's_sign": {"agree": 2, "disagree": 0}, "on_each_pair's_order": {"agree": 1, "disagree": 0}}, "HSE06-D3(BJ) against r²SCAN+rVV10": {"on_each_member's_sign": {"agree": 2, "disagree": 0}, "on_each_pair's_order": {"agree": 1, "disagree": 0}, "mean_difference": 0.11, "mean_absolute_difference_as_percent_of_the_mean_size": 14.1, "mean_absolute_difference_in_changes_between_members_as_percent_of_their_mean_size": 26.3}, "rev-vdW-DF2 against r²SCAN+rVV10": {"on_each_member's_sign": {"agree": 2, "disagree": 0}, "on_each_pair's_order": {"agree": 1, "disagree": 0}, "mean_difference": 0.075, "mean_absolute_difference_as_percent_of_the_mean_size": 9.6, "mean_absolute_difference_in_changes_between_members_as_percent_of_their_mean_size": 34.2}, "ωB97M-V against r²SCAN+rVV10": {"on_each_member's_sign": {"agree": 2, "disagree": 0}, "on_each_pair's_order": {"agree": 1, "disagree": 0}, "mean_difference": 0.06, "mean_absolute_difference_as_percent_of_the_mean_size": 7.7, "mean_absolute_difference_in_changes_between_members_as_percent_of_their_mean_size": 0.0}, "RPBE against r²SCAN+rVV10": {"on_each_member's_sign": {"agree": 2, "disagree": 0}, "on_each_pair's_order": {"agree": 1, "disagree": 0}, "mean_difference": 0.095, "mean_absolute_difference_as_percent_of_the_mean_size": 17.3, "mean_absolute_difference_in_changes_between_members_as_percent_of_their_mean_size": 71.1}}}, {"quantity": "the largest rise on the whole way from the reactants to the products, any desorption included, in eV", "methods_and_checks": ["A model of a step in thermal atomic layer etching. Materials and reagents are varied systematically, so this pair needn't be a known or workable etch. A star marks what is bound to the surface. Each gas is the one written molecule, though some would condense or form dimers, as those of Al and Ga do strongly. Plane-wave PAW DFT on slabs in the DFT code, with no zero-point terms. A learned potential proposed the structures, r²SCAN+rVV10 converged them, and any other method is a single point on those. This sort missed our check against the temperatures at which chlorosilanes begin to exchange Cl for F on fluoride powders, which tests only an order. Over 14 cases, the path's highest point over the free reagent in r²SCAN+rVV10 put 16 of 22 like pairs (73%) in the measured order, where the mark was 75% and chance gives 50%. No other reagent or sort of surface was tested. Si(CH₃)₄, which doesn't react, lay above SiCl₄ on 5 of the 5 fluorides that have both values, where the mark was 5 of 6. No single step's measured barrier was found. RPBE has no dispersion term, so can put a state that dispersion binds, as it does a large adsorbed molecule, far too high. The methods' agreement is therefore also counted without it. A search with twice the effort and another seed led DFT to a highest saddle or a product over 0.1 eV lower in 8 of 28 repeated cases (by up to 1.19 eV), and to another sort of outcome in 3. On bare oxides alone, it found a lower one in 4 of 7. "], "members": [{"member": "C", "note": "F* + CCl₄ → Cl* + CFCl₃. C goes to a terminal F of the same Zr atom. On its way CCl₃ is held as a cation, with a Bader charge of +0.8. Its path's highest saddle is another motion's."}, {"member": "Si", "note": "F* + SiCl₄ → Cl* + SiFCl₃. Si goes to a terminal F of the same Zr atom.", "r²SCAN+rVV10": 0.97, "HSE06-D3(BJ)": 1.03, "rev-vdW-DF2": 0.98, "RPBE": 1.38, "ωB97M-V": 1.03}, {"member": "Sn", "note": "F* + SnCl₄ → Cl* + SnFCl₃. Sn goes to a terminal F of the same Zr atom. In r²SCAN+rVV10 this path's own products lie 0.6 eV above the saddle. DFT also followed a path whose top lies 0.11 eV lower. In r²SCAN+rVV10 another proposed path, which the kept run didn't follow, has a saddle 0.2 eV lower. Its own record lists a doubt.", "r²SCAN+rVV10": 1.15, "HSE06-D3(BJ)": 1.27, "rev-vdW-DF2": 1.04, "RPBE": 1.47, "ωB97M-V": 1.23}, {"member": "Ti", "note": "F* + TiCl₄ → Cl* + TiFCl₃. Ti goes to a terminal F of the same Zr atom. The Ti–F bond is already made at the path's start, and its forming may have a barrier. In r²SCAN+rVV10 this path's own products lie 0.3 eV above the saddle.", "r²SCAN+rVV10": 0.74, "HSE06-D3(BJ)": 0.7, "rev-vdW-DF2": 0.42, "RPBE": 1.06, "ωB97M-V": 0.73}], "agreement": {"margin": 0.03, "all methods but RPBE": {"on_each_member's_sign": {"agree": 3, "disagree": 0}, "on_each_pair's_order": {"agree": 3, "disagree": 0}}, "all methods": {"on_each_member's_sign": {"agree": 3, "disagree": 0}, "on_each_pair's_order": {"agree": 3, "disagree": 0}}, "HSE06-D3(BJ) against r²SCAN+rVV10": {"on_each_member's_sign": {"agree": 3, "disagree": 0}, "on_each_pair's_order": {"agree": 3, "disagree": 0}, "mean_difference": 0.0467, "mean_absolute_difference_as_percent_of_the_mean_size": 7.7, "mean_absolute_difference_in_changes_between_members_as_percent_of_their_mean_size": 39.0}, "rev-vdW-DF2 against r²SCAN+rVV10": {"on_each_member's_sign": {"agree": 3, "disagree": 0}, "on_each_pair's_order": {"agree": 3, "disagree": 0}, "mean_difference": -0.14, "mean_absolute_difference_as_percent_of_the_mean_size": 15.4, "mean_absolute_difference_in_changes_between_members_as_percent_of_their_mean_size": 80.5}, "ωB97M-V against r²SCAN+rVV10": {"on_each_member's_sign": {"agree": 3, "disagree": 0}, "on_each_pair's_order": {"agree": 3, "disagree": 0}, "mean_difference": 0.0433, "mean_absolute_difference_as_percent_of_the_mean_size": 5.2, "mean_absolute_difference_in_changes_between_members_as_percent_of_their_mean_size": 22.0}, "RPBE against r²SCAN+rVV10": {"on_each_member's_sign": {"agree": 3, "disagree": 0}, "on_each_pair's_order": {"agree": 3, "disagree": 0}, "mean_difference": 0.35, "mean_absolute_difference_as_percent_of_the_mean_size": 36.7, "mean_absolute_difference_in_changes_between_members_as_percent_of_their_mean_size": 22.0}}}, {"quantity": "the saddle's energy from the gas, in eV", "methods_and_checks": ["A model of a step in thermal atomic layer etching. Materials and reagents are varied systematically, so this pair needn't be a known or workable etch. A star marks what is bound to the surface. Each gas is the one written molecule, though some would condense or form dimers, as those of Al and Ga do strongly. Plane-wave PAW DFT on slabs in the DFT code, with no zero-point terms. A learned potential proposed the structures, r²SCAN+rVV10 converged them, and any other method is a single point on those. This sort missed our check against the temperatures at which chlorosilanes begin to exchange Cl for F on fluoride powders, which tests only an order. Over 14 cases, the path's highest point over the free reagent in r²SCAN+rVV10 put 16 of 22 like pairs (73%) in the measured order, where the mark was 75% and chance gives 50%. No other reagent or sort of surface was tested. Si(CH₃)₄, which doesn't react, lay above SiCl₄ on 5 of the 5 fluorides that have both values, where the mark was 5 of 6. No single step's measured barrier was found. RPBE has no dispersion term, so can put a state that dispersion binds, as it does a large adsorbed molecule, far too high. The methods' agreement is therefore also counted without it. A search with twice the effort and another seed led DFT to a highest saddle or a product over 0.1 eV lower in 8 of 28 repeated cases (by up to 1.19 eV), and to another sort of outcome in 3. On bare oxides alone, it found a lower one in 4 of 7. "], "members": [{"member": "C", "note": "F* + CCl₄ → Cl* + CFCl₃. C goes to a terminal F of the same Zr atom. On its way CCl₃ is held as a cation, with a Bader charge of +0.8. Its path's highest saddle is another motion's."}, {"member": "Si", "note": "F* + SiCl₄ → Cl* + SiFCl₃. Si goes to a terminal F of the same Zr atom.", "r²SCAN+rVV10": 0.42, "HSE06-D3(BJ)": 0.45, "rev-vdW-DF2": 0.58, "RPBE": 1.38, "ωB97M-V": 0.47}, {"member": "Sn", "note": "F* + SnCl₄ → Cl* + SnFCl₃. Sn goes to a terminal F of the same Zr atom. In r²SCAN+rVV10 this path's own products lie 0.6 eV above the saddle. DFT also followed a path whose top lies 0.11 eV lower. In r²SCAN+rVV10 another proposed path, which the kept run didn't follow, has a saddle 0.2 eV lower. Its own record lists a doubt. Its saddle is very loose, or another motion's.", "r²SCAN+rVV10": 0.04, "HSE06-D3(BJ)": 0.11, "rev-vdW-DF2": 0.31, "RPBE": 1.15, "ωB97M-V": 0.07}, {"member": "Ti", "note": "No reliable value was found."}], "agreement": {"margin": 0.03, "all methods but RPBE": {"on_each_member's_sign": {"agree": 2, "disagree": 0}, "on_each_pair's_order": {"agree": 1, "disagree": 0}}, "all methods": {"on_each_member's_sign": {"agree": 2, "disagree": 0}, "on_each_pair's_order": {"agree": 1, "disagree": 0}}, "HSE06-D3(BJ) against r²SCAN+rVV10": {"on_each_member's_sign": {"agree": 2, "disagree": 0}, "on_each_pair's_order": {"agree": 1, "disagree": 0}, "mean_difference": 0.05, "mean_absolute_difference_as_percent_of_the_mean_size": 21.7, "mean_absolute_difference_in_changes_between_members_as_percent_of_their_mean_size": 10.5}, "rev-vdW-DF2 against r²SCAN+rVV10": {"on_each_member's_sign": {"agree": 2, "disagree": 0}, "on_each_pair's_order": {"agree": 1, "disagree": 0}, "mean_difference": 0.215, "mean_absolute_difference_as_percent_of_the_mean_size": 93.5, "mean_absolute_difference_in_changes_between_members_as_percent_of_their_mean_size": 28.9}, "ωB97M-V against r²SCAN+rVV10": {"on_each_member's_sign": {"agree": 2, "disagree": 0}, "on_each_pair's_order": {"agree": 1, "disagree": 0}, "mean_difference": 0.04, "mean_absolute_difference_as_percent_of_the_mean_size": 17.4, "mean_absolute_difference_in_changes_between_members_as_percent_of_their_mean_size": 5.3}, "RPBE against r²SCAN+rVV10": {"on_each_member's_sign": {"agree": 2, "disagree": 0}, "on_each_pair's_order": {"agree": 1, "disagree": 0}, "mean_difference": 1.03, "mean_absolute_difference_as_percent_of_the_mean_size": 450.0, "mean_absolute_difference_in_changes_between_members_as_percent_of_their_mean_size": 39.5}}}, {"quantity": "the adsorption energy, in eV", "methods_and_checks": ["A model of a step in thermal atomic layer etching. Materials and reagents are varied systematically, so this pair needn't be a known or workable etch. A star marks what is bound to the surface. Each gas is the one written molecule, though some would condense or form dimers, as those of Al and Ga do strongly. Plane-wave PAW DFT on slabs in the DFT code, with no zero-point terms. A learned potential proposed the structures, r²SCAN+rVV10 converged them, and any other method is a single point on those. This sort missed our check against the temperatures at which chlorosilanes begin to exchange Cl for F on fluoride powders, which tests only an order. Over 14 cases, the path's highest point over the free reagent in r²SCAN+rVV10 put 16 of 22 like pairs (73%) in the measured order, where the mark was 75% and chance gives 50%. No other reagent or sort of surface was tested. Si(CH₃)₄, which doesn't react, lay above SiCl₄ on 5 of the 5 fluorides that have both values, where the mark was 5 of 6. No single step's measured barrier was found. RPBE has no dispersion term, so can put a state that dispersion binds, as it does a large adsorbed molecule, far too high. The methods' agreement is therefore also counted without it. A search with twice the effort and another seed led DFT to a highest saddle or a product over 0.1 eV lower in 8 of 28 repeated cases (by up to 1.19 eV), and to another sort of outcome in 3. On bare oxides alone, it found a lower one in 4 of 7. "], "members": [{"member": "C", "note": "F* + CCl₄ → Cl* + CFCl₃. Its own record lists a doubt.", "r²SCAN+rVV10": -0.59, "HSE06-D3(BJ)": -0.54, "rev-vdW-DF2": -0.42, "RPBE": 0.46}, {"member": "Si", "note": "F* + SiCl₄ → Cl* + SiFCl₃.", "r²SCAN+rVV10": -0.55, "HSE06-D3(BJ)": -0.59, "rev-vdW-DF2": -0.39, "RPBE": 0.45, "ωB97M-V": -0.56}, {"member": "Sn", "note": "F* + SnCl₄ → Cl* + SnFCl₃. Its own record lists a doubt.", "r²SCAN+rVV10": -0.56, "HSE06-D3(BJ)": -0.65, "rev-vdW-DF2": -0.42, "RPBE": 0.33, "ωB97M-V": -0.58}, {"member": "Ti", "note": "F* + TiCl₄ → Cl* + TiFCl₃. The gas is bound as an adduct, by its Ti to the surface's F.", "r²SCAN+rVV10": -0.52, "HSE06-D3(BJ)": -0.61, "rev-vdW-DF2": -0.33, "RPBE": 0.51, "ωB97M-V": -0.54}], "agreement": {"margin": 0.03, "all methods but RPBE": {"on_each_member's_sign": {"agree": 4, "disagree": 0}, "on_each_pair's_order": {"agree": 1, "disagree": 2, "too_close_to_tell": 3}}, "all methods": {"on_each_member's_sign": {"agree": 0, "disagree": 4}, "on_each_pair's_order": {"agree": 1, "disagree": 2, "too_close_to_tell": 3}}, "HSE06-D3(BJ) against r²SCAN+rVV10": {"on_each_member's_sign": {"agree": 4, "disagree": 0}, "on_each_pair's_order": {"agree": 1, "disagree": 2, "too_close_to_tell": 3}, "mean_difference": -0.0425, "mean_absolute_difference_as_percent_of_the_mean_size": 12.2, "mean_absolute_difference_in_changes_between_members_as_percent_of_their_mean_size": 213.6}, "rev-vdW-DF2 against r²SCAN+rVV10": {"on_each_member's_sign": {"agree": 4, "disagree": 0}, "on_each_pair's_order": {"agree": 2, "disagree": 0, "too_close_to_tell": 4}, "mean_difference": 0.165, "mean_absolute_difference_as_percent_of_the_mean_size": 29.7, "mean_absolute_difference_in_changes_between_members_as_percent_of_their_mean_size": 72.7}, "ωB97M-V against r²SCAN+rVV10": {"on_each_member's_sign": {"agree": 3, "disagree": 0}, "on_each_pair's_order": {"agree": 1, "disagree": 0, "too_close_to_tell": 2}, "mean_difference": -0.0167, "mean_absolute_difference_as_percent_of_the_mean_size": 3.1, "mean_absolute_difference_in_changes_between_members_as_percent_of_their_mean_size": null}, "RPBE against r²SCAN+rVV10": {"on_each_member's_sign": {"agree": 0, "disagree": 4}, "on_each_pair's_order": {"agree": 2, "disagree": 0, "too_close_to_tell": 4}, "mean_difference": 0.993, "mean_absolute_difference_as_percent_of_the_mean_size": 178.8, "mean_absolute_difference_in_changes_between_members_as_percent_of_their_mean_size": 231.8}}}, {"quantity": "the reaction energy, in eV", "methods_and_checks": ["A model of a step in thermal atomic layer etching. Materials and reagents are varied systematically, so this pair needn't be a known or workable etch. A star marks what is bound to the surface. Each gas is the one written molecule, though some would condense or form dimers, as those of Al and Ga do strongly. Plane-wave PAW DFT on slabs in the DFT code, with no zero-point terms. A learned potential proposed the structures, r²SCAN+rVV10 converged them, and any other method is a single point on those. This sort missed our check against the temperatures at which chlorosilanes begin to exchange Cl for F on fluoride powders, which tests only an order. Over 14 cases, the path's highest point over the free reagent in r²SCAN+rVV10 put 16 of 22 like pairs (73%) in the measured order, where the mark was 75% and chance gives 50%. No other reagent or sort of surface was tested. Si(CH₃)₄, which doesn't react, lay above SiCl₄ on 5 of the 5 fluorides that have both values, where the mark was 5 of 6. No single step's measured barrier was found. RPBE has no dispersion term, so can put a state that dispersion binds, as it does a large adsorbed molecule, far too high. The methods' agreement is therefore also counted without it. A search with twice the effort and another seed led DFT to a highest saddle or a product over 0.1 eV lower in 8 of 28 repeated cases (by up to 1.19 eV), and to another sort of outcome in 3. On bare oxides alone, it found a lower one in 4 of 7. "], "members": [{"member": "C", "note": "F* + CCl₄ → Cl* + CFCl₃. Its own record lists a doubt.", "r²SCAN+rVV10": 0.01, "HSE06-D3(BJ)": 0.01, "rev-vdW-DF2": 0.12, "RPBE": 0.13}, {"member": "Si", "note": "F* + SiCl₄ → Cl* + SiFCl₃.", "r²SCAN+rVV10": -0.27, "HSE06-D3(BJ)": -0.24, "rev-vdW-DF2": -0.19, "RPBE": -0.11, "ωB97M-V": -0.23}, {"member": "Sn", "note": "F* + SnCl₄ → Cl* + SnFCl₃. Its own record lists a doubt.", "r²SCAN+rVV10": 0.6, "HSE06-D3(BJ)": 0.62, "rev-vdW-DF2": 0.62, "RPBE": 0.64, "ωB97M-V": 0.65}, {"member": "Ti", "note": "F* + TiCl₄ → Cl* + TiFCl₃.", "r²SCAN+rVV10": 0.06, "HSE06-D3(BJ)": 0.05, "rev-vdW-DF2": 0.09, "RPBE": 0.1, "ωB97M-V": 0.06}], "agreement": {"margin": 0.03, "all methods but RPBE": {"on_each_member's_sign": {"agree": 3, "disagree": 0, "too_close_to_tell": 1}, "on_each_pair's_order": {"agree": 5, "disagree": 0, "too_close_to_tell": 1}}, "all methods": {"on_each_member's_sign": {"agree": 3, "disagree": 0, "too_close_to_tell": 1}, "on_each_pair's_order": {"agree": 5, "disagree": 0, "too_close_to_tell": 1}}, "HSE06-D3(BJ) against r²SCAN+rVV10": {"on_each_member's_sign": {"agree": 3, "disagree": 0, "too_close_to_tell": 1}, "on_each_pair's_order": {"agree": 6, "disagree": 0}, "mean_difference": 0.01, "mean_absolute_difference_as_percent_of_the_mean_size": 6.4, "mean_absolute_difference_in_changes_between_members_as_percent_of_their_mean_size": 5.3}, "rev-vdW-DF2 against r²SCAN+rVV10": {"on_each_member's_sign": {"agree": 3, "disagree": 0, "too_close_to_tell": 1}, "on_each_pair's_order": {"agree": 5, "disagree": 0, "too_close_to_tell": 1}, "mean_difference": 0.06, "mean_absolute_difference_as_percent_of_the_mean_size": 25.5, "mean_absolute_difference_in_changes_between_members_as_percent_of_their_mean_size": 12.0}, "ωB97M-V against r²SCAN+rVV10": {"on_each_member's_sign": {"agree": 3, "disagree": 0}, "on_each_pair's_order": {"agree": 3, "disagree": 0}, "mean_difference": 0.03, "mean_absolute_difference_as_percent_of_the_mean_size": 9.7, "mean_absolute_difference_in_changes_between_members_as_percent_of_their_mean_size": 5.7}, "RPBE against r²SCAN+rVV10": {"on_each_member's_sign": {"agree": 3, "disagree": 0, "too_close_to_tell": 1}, "on_each_pair's_order": {"agree": 5, "disagree": 0, "too_close_to_tell": 1}, "mean_difference": 0.09, "mean_absolute_difference_as_percent_of_the_mean_size": 38.3, "mean_absolute_difference_in_changes_between_members_as_percent_of_their_mean_size": 16.5}}}]}